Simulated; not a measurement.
{"formula": "Ti3TaC4", "space_group": "Pm-3m", "property": "shifts of the vibrations at Γ with pressure", "method": {"name": "harmonic modes at Γ, from force constants by perturbation theory in r²SCAN, in cells with 2% less and more volume, with the shape and atoms relaxed", "program": "The DFT code, with our own scripts for the modes and their slopes", "known_error": "In our only test on a metal, Sb, the slope was nearly twice the measured one, while in 14 insulators without moments, half of 62 measured slopes, all under 10 cm⁻¹ per GPa, were met within 0.4."}, "notes": ["A Grüneisen parameter is −d ln ν/d ln V, and a slope is that times the frequency over the bulk modulus, both at zero pressure and 0 K.", "In our tests on 20 non-magnetic metals in r²SCAN, 1.5 times the k-points along each axis changed the highest line's Grüneisen parameter by 3% or less in 18, and by 10 and 14% in the other two.", "In our tests, two codes' Grüneisen parameters differed by up to 0.15 for lines above 170 cm⁻¹, and mostly by up to 0.4 for those from 90 to 150, and none under 90 was compared.", "The k-points can move a metal's low modes far: in our tests a denser mesh raised one by half in one metal, and made a large imaginary one real in another.", "The values leave out spin–orbit coupling."], "caution": "Some of these results are doubtful; see the notes after them.", "structure": {"cell": {"a": 4.366}, "sites": [["Ti", "3c", 0, 0.5, 0.5], ["Ta", "1a", 0, 0, 0], ["C", "1b", 0.5, 0.5, 0.5], ["C", "3d", 0.5, 0, 0]], "relaxed_in": "r²SCAN", "starting_structure": "a calculated one, made by putting other elements into a structure from the Materials Project or the Crystallography Open Database and relaxing it with the learned potential PET-OMat"}, "values": {"highest_mode_slope_cm-1_per_GPa": 3.6, "highest_mode_gruneisen_parameter": 1.6, "least_gruneisen_parameter_of_modes_from_50_cm-1": 1.36, "modes": [{"frequency_cm-1": 214, "symmetry": "T1u", "allowed_in": "infrared", "gruneisen_parameter": 1.58, "slope_cm-1_per_GPa": 1.2, "kinetic_energy_and_motion": "Ti 51%, Ta 46%"}, {"frequency_cm-1": 300, "symmetry": "T2u", "allowed_in": "neither Raman nor infrared", "gruneisen_parameter": 1.53, "slope_cm-1_per_GPa": 1.6, "kinetic_energy_and_motion": "Ti 99%"}, {"frequency_cm-1": 321, "symmetry": "T1u", "allowed_in": "infrared", "gruneisen_parameter": 2.2, "slope_cm-1_per_GPa": 2.5, "kinetic_energy_and_motion": "Ti 94%"}, {"frequency_cm-1": 517, "symmetry": "T1u", "allowed_in": "infrared", "gruneisen_parameter": 1.74, "slope_cm-1_per_GPa": 3.2, "kinetic_energy_and_motion": "C 88%; stretches Ti–C"}, {"frequency_cm-1": 531, "symmetry": "T2u", "allowed_in": "neither Raman nor infrared", "gruneisen_parameter": 1.36, "slope_cm-1_per_GPa": 2.5, "kinetic_energy_and_motion": "C 99%; stretches Ti–C"}, {"frequency_cm-1": 557, "symmetry": "T1u", "allowed_in": "infrared", "gruneisen_parameter": 1.45, "slope_cm-1_per_GPa": 2.8, "kinetic_energy_and_motion": "C 96%; stretches Ti–C"}, {"frequency_cm-1": 642, "symmetry": "T1u", "allowed_in": "infrared", "gruneisen_parameter": 1.6, "slope_cm-1_per_GPa": 3.6, "kinetic_energy_and_motion": "C 98%; stretches Ta–C"}], "bulk_modulus_GPa": 284}, "ground_state": {"method": "r²SCAN", "program": "dft", "energy_above_hull_meV_per_atom": 0, "magnetic_order": "none"}, "notes_on_the_results": {"notes": ["If it's really a metal, free electrons largely hide the infrared lines.", "A separate calculation of its harmonic spectrum, by frozen waves, found no imaginary mode at its own wavevectors."]}, "run_times": {"this_property": ["r²SCAN relaxation in a fixed cell, 3 runs (8 atoms, 11×11×11 k-mesh, 1 step): 7 to 8 s each on 4 vCPUs (AMD EPYC), summing to 23 s.", "r²SCAN DFPT Γ-point phonons with their ground state, 3 runs (8 atoms, 11×11×11 k-mesh): 2.1 to 2.9 min each on 16 vCPUs (AMD EPYC), summing to 7.0 min.", "Together these used 1.9 vCPU-hours."]}}